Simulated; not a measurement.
{"formula": "B2CS", "space_group": "I-42d", "property": "point defect", "of": {"defect": "N on S's site"}, "method": {"name": "HSE06 supercell at one k-point, with the atoms held where r²SCAN left them after a search in PBEsol, and corrected for its size", "program": "VASP 6.6.1, with our DFT code for the band gap and the permittivities, and pydefect 0.10.1 for the correction"}, "notes": ["Charges from +1 to −1 were calculated, in a supercell of 96 atoms whose images lie 9.7 Å apart. There, at one mean-value k-point, away from Γ, VASP relaxed eight defect structures with PBEsol, and then, with r²SCAN, the best at each charge that the defect held. A relaxation stops, often at its first step in the second functional, once it is predicted to gain under 4 meV more in the first or 8 meV in the second, and that gain is counted. One that runs out of steps may have up to 50 meV left. The size correction (after Kumagai and Oba) uses a static permittivity of 8.2 to 9.3 by axis.", "Only the nearest neighbours are listed, so longer bonds may be left out.", "A shallow level's depth isn't the hybrid's own, since the model takes its mass and permittivity from the study in r²SCAN.", "The remaining notes are on the crystal's structure and ground state.", "The gap in r²SCAN is typically 20 to 30% too narrow, by our tests."], "caution": "Some of these results are doubtful; see the notes after them.", "values": {"host_band_gap_eV": 2.22, "stable_charges": [0, -1], "transition_levels": [{"charges": "0/-1", "above_valence_band_eV": 0.07, "below_conduction_band_eV": 2.15, "kind": "shallow acceptor"}]}, "structure": {"cell": {"a": 4.149, "c": 8.201}, "sites": [["B", "8d", 0.1853, 0.25, 0.125], ["C", "4a", 0, 0, 0], ["S", "4b", 0, 0, 0.5]], "relaxed_in": "r²SCAN", "starting_structure": "a calculated one from the Alexandria database"}, "ground_state": {"method": "r²SCAN", "program": "our DFT code", "energy_above_hull_meV_per_atom": 75, "magnetic_order": "none"}, "notes_on_the_results": {"notes": ["VASP then ran HSE06 on two of the defect's structures and on the perfect cell, with the atoms held. Those are the states that were stable in r²SCAN or might become so, and the hybrid hasn't tested any other charge. The valence-band top is the perfect cell's highest level, moved by r²SCAN's step from its k-point to the true top, and the gap of 2.2 eV is HSE06's by our DFT code.", "As the Fermi level rises through the gap, the defect's charge goes from 0 to −1. (0/−1) is shallow: no deeper state of its hole was found, and a hydrogen-like model with a calculated band mass of 0.42 free-electron masses binds it by roughly 0.072 eV. No positive state was found to be stable in the gap.", "Counting from the valence-band top, the study from r²SCAN's energies, in the same gap, has (0/−1) shallow, about 0.072 eV from the valence-band top by a hydrogen-like model.", "At a charge of −1, it has 4 B at 1.70 Å, where S had 4 B at 1.96 Å.", "In HSE06 some of the charge is in a band at a charge of 0, so that state is left out.", "These further numbers aren't settled. A state at a charge of 0 isn't counted, since some of the charge is in a band. If it is counted, then by HSE06's own states, at 0 and −1, (0/−1) lies 0.23 eV inside the valence band. The energy of so spread a hole depends on the cell. At its one k-point, the perfect crystal's highest filled level lies 0.67 eV below the valence-band top, and the hole gains up to 0.15 eV by exchange with itself."], "on_the_method": {"known_error": "Only two deep acceptors' levels were checked, which were 0.06 and 0.13 eV deeper than measured."}}, "run_times": {"this_property": ["Our DFT code, r²SCAN single point (8 atoms, 128 k-points): 4 s on 4 vCPUs (Intel Xeon).", "Our DFT code, HSE06 single point with band energies (8 atoms, 147 k-points, bands at 1 k-point): 2.6 min on 16 vCPUs (Intel Xeon).", "Our DFT code, r²SCAN single point with band energies (8 atoms, 245 k-points, bands at 4 k-points): 5 s on 4 vCPUs (Intel Xeon).", "Our DFT code, r²SCAN DFPT Γ-point phonons, permittivity and Born charges with their ground state (8 atoms, 200 k-points, 11×11×11 k-mesh for the density and further k-points of its own for the field's response): 18 s on 16 vCPUs (AMD EPYC).", "pydefect, finite-size charge corrections, 8 runs: 2 to 3 s each on 4 vCPUs, summing to 20 s.", "Its runs, timed or not, include those on the perfect crystal, and the semilocal search for the defect's structures."]}}